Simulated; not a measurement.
{"formula": "ScNiRh4In2", "space_group": "P4/mmm", "property": "plasma frequency and Fermi velocity", "method": {"name": "r²SCAN", "program": "The DFT code and BoltzTraP2 26.3.1", "known_error": "In our tests on 28 metals, its plasma frequencies missed the measured ones by 13% in the median and were mostly too high, most of all in the magnets Fe and FeSn, at 1.7 and 2.6 times the measured."}, "notes": ["BoltzTraP2 interpolated the bands from 528 irreducible k-points. The sums over the Fermi surface are at 300 K, without spin–orbit coupling. The plasma frequency is Drude's, unscreened. All electrons are taken to have one mean free path λ, which isn't calculated. Correlations that make electrons heavier are left out.", "These are the figures of the magnetic order that is given, and can change much with that order.", "The remaining notes are on the crystal's structure and ground state.", "r²SCAN can give a metal moments that are too large, or that the real one lacks, and can choose the wrong order."], "caution": "Some of these results are doubtful; see the notes after them.", "structure": {"cell": {"a": 4.423, "c": 6.299}, "sites": [["Sc", "1a", 0, 0, 0], ["Ni", "1d", 0.5, 0.5, 0.5], ["Rh", "4i", 0, 0.5, 0.2617], ["In", "1b", 0, 0, 0.5], ["In", "1c", 0.5, 0.5, 0]], "relaxed_in": "r²SCAN", "starting_structure": "a calculated one from the Open Quantum Materials Database"}, "values": {"plasma_frequency_eV": 1.31, "rms_fermi_velocity_1e5_m_per_s": 2.27, "resistivity_times_mean_free_path_1e-16_ohm_m2": 74.4, "lowest_plasma_frequency_eV": 1.29, "highest_plasma_frequency_eV": 1.32, "resistivity_times_mean_free_path_along_best_axis_1e-16_ohm_m2": 73.1, "resistivity_times_mean_free_path_along_worst_axis_1e-16_ohm_m2": 77.0}, "ground_state": {"method": "r²SCAN", "program": "dft", "energy_above_hull_meV_per_atom": 37, "magnetic_order": "antiferromagnetic"}, "notes_on_the_results": {"notes": ["The plasma frequency is 1.32 eV in the ab plane and 1.29 along c, with a root mean square of 1.31. On their own k-mesh, these sums have 0.19 states per eV and atom at the Fermi level.", "The resistivity times λ is 73.1 × 10⁻¹⁶ Ω m² in the ab plane and 77.0 along c, with a harmonic mean of 74.4.", "In this method it has few carriers, whose number rests on a slight overlap of the bands, so these figures are only rough."]}, "run_times": {"this_property": ["r²SCAN single point with band energies, 8 runs (16 atoms, 384 k-points, spin-polarised): from 32 s (bands at 98 k-points) to 91 s (bands at 320 k-points) on 16 vCPUs, summing to 8.0 min.", "BoltzTraP2, band interpolation and Boltzmann transport, 4 runs (16 atoms, 28 bands): from 5 s (44 irreducible k-points) to 7 s (528 irreducible k-points) on 4 vCPUs (AMD EPYC), summing to 24 s.", "Together these used 2.2 vCPU-hours."]}}